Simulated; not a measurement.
{"formula": "AgBSe2", "space_group": "I-42d", "property": "point defect", "of": {"defect": "Se on B's site"}, "method": {"name": "r²SCAN supercell at one k-point, searched from several starting structures in PBEsol, corrected for its size, and set against HSE06's band edges", "program": "VASP 6.6.1, with our DFT code for the band edges and the permittivity, and pydefect 0.10.1 for the correction", "known_error": "This sort of defect wasn't checked systematically, but donors' levels deeper than 0.1 eV were 0.4 eV from measured ones on average, and anion vacancies' 0.6 eV, and localised holes were up to 0.8 eV too deep; formation energies were 0.5 eV off for Schottky and Frenkel pairs, nearly all in halides, and a like calculation of neutral oxygen vacancies was 0.8 eV off."}, "notes": ["Charges from +3 to −3 were calculated, in a supercell of 48 atoms whose images lie 10.2 Å apart. There, at one mean-value k-point, away from Γ, VASP relaxed 24 defect structures with PBEsol, and then, with r²SCAN, the best at each charge that the defect held. A relaxation stops, often at its first step in the second functional, once it is predicted to gain under 4 meV more in the first or 8 meV in the second, and that gain is counted. One that runs out of steps may have up to 50 meV left. The size correction (after Kumagai and Oba) uses a static permittivity of 9.3 to 10.8 by axis.", "The remaining notes are on the crystal's structure and ground state.", "r²SCAN puts Cu's and Ag's filled d levels too high, so such a compound's gap is typically 0.6 to 1.1 eV too narrow, and can close."], "caution": "Some of these results are doubtful; see the notes after them.", "values": {"host_band_gap_eV": 2.62, "stable_charges": [0, -1, -2, -3], "further_charges_may_be_stable": true, "transition_levels": [{"charges": "0/-1", "above_valence_band_eV": 0.85, "below_conduction_band_eV": 1.77, "kind": "hole localised at the defect"}, {"charges": "-1/-2", "above_valence_band_eV": 1.64, "below_conduction_band_eV": 0.98}, {"charges": "-2/-3", "above_valence_band_eV": 2.01, "below_conduction_band_eV": 0.61}], "formation_energy_with_fermi_level_at_valence_band_top_eV": {"0": 1.7, "-1": 2.54, "-2": 4.18, "-3": 6.19}, "formation_energy_with_fermi_level_in_mid_gap_eV": 1.23, "growth_for_these_energies": {"favours_the_defect": "most", "chemical_potentials_from_elements_at_0_K_eV": {"Se": -0.11, "B": -0.37}, "in_equilibrium_with": ["the phases into which the crystal would decompose, in its place", "solid BSe from our own calculations", "solid BSe₂ from the Materials Project"]}, "unpaired_electrons": {"0": 1, "-1": 0, "-2": 1, "-3": 0}, "capture_of_a_carrier": {"charge_before": -2, "captures": "hole", "zero_phonon_line_eV": 1.64, "relaxation_energy_eV": 0.4, "mean_phonon_energy_meV": 15, "huang_rhys_factor": 26.2, "classical_barrier_to_nonradiative_capture_eV": 0.97, "emission_peak_if_radiative_eV": 1.24, "emission_width_at_300_K_eV": 0.34}}, "structure": {"cell": {"a": 5.79, "c": 9.119}, "sites": [["Ag", "4a", 0, 0, 0], ["B", "4b", 0, 0, 0.5], ["Se", "8d", 0.3302, 0.25, 0.125]], "relaxed_in": "r²SCAN", "starting_structure": "a calculated one from the Alexandria database"}, "ground_state": {"method": "r²SCAN", "program": "our DFT code", "energy_above_hull_meV_per_atom": 54, "magnetic_order": "none"}, "notes_on_the_results": {"notes": ["Aligned by the mean electrostatic potential, HSE06's valence-band top lies 0.35 eV below r²SCAN's, and its conduction-band bottom 0.13 eV above r²SCAN's, whose gap is 2.13 eV with the supercell's settings. Unless it is said below, a deep level stays put while those edges move, so its depth changes by that edge's shift.", "At the level (0/−1) the hole is localised on and around one Se (one with 2 Ag and 1 B neighbours). Its energy is taken from the orbital that it empties, in the distorted cell with that orbital filled, since r²SCAN would spread it out, and moves with the valence-band top from r²SCAN to HSE06. In our tests holes that spread this far over their neighbours came out 0.2 to 0.3 eV too deep in a cell of the usual size.", "At a charge of +1, it has 4 Se at 2.48 to 2.92 Å and 1 Ag at 2.77 Å, where B had 4 Se at 2.09 Å, and lies 0.7 Å off the site. At a charge of −1, it has 3 Se at 2.44 to 2.65 Å and 1 Ag at 2.84 Å, where B had 4 Se at 2.09 Å (of which 1 Se is now 3.16 Å away), and lies 1.2 Å off the site, and one Se atom has moved 1.3 Å away from the defect's site. At a charge of −2, with one unpaired electron and 47% of the atoms' spin on two Se, it has 2 Se at 2.40 to 2.71 Å and 2 Ag at 2.76 to 2.89 Å, where B had 4 Se at 2.09 Å (of which 2 Se are now 3.04 to 3.20 Å away), and lies 1.5 Å off the site, and one Se atom has moved 1.5 Å away from the defect's site, and two Se have formed a bond of 2.87 Å. At a charge of −3, it has 2 Se at 2.38 to 2.71 Å and 2 Ag at 2.61 to 2.74 Å, where B had 4 Se at 2.09 Å (of which 2 Se are now 3.17 to 3.26 Å away), and lies 1.5 Å off the site, and one Se atom has moved 1.3 Å away from the defect's site. At a charge of 0 the defect has the localised hole. 33% of its orbital is on one Se, with 26% in all on two more Se and 7% on one Ag, up to 4.8 Å away. The first Se's bond to B, of 1.99 Å, lengthens by 0.02 Å, and its 2 bonds to Ag, of 2.67 to 2.95 Å, change by between −0.16 and +0.01 Å. The Se moves 0.46 Å out of the plane of those three. Two other bonds of 2.61 to 2.65 Å, each between two Se, shorten by between 0.16 and 0.26 Å.", "These energies put the crystal 54 meV per atom above its competing phases of other formulas, so it is taken as level with them, which narrows the chemical potentials' range or fixes them.", "At a charge of −2 the defect can capture a hole from the valence-band top, which frees 1.64 eV. The atoms then move, by 8.5 amu^½ Å in mass-weighted distance, and give 0.40 eV to phonons, so the emission peaks at 1.24 eV. Of that relaxation, 0.05 eV is the correction for the cell's size, mostly for the ions' polarisation beyond it. The motion and its forces are only those within the cell. By the forces that set off that motion, the phonons' mean energy is 15 meV, and so the Huang–Rhys factor is 26. That makes the band 0.18 eV wide at half its height in the cold, and 0.34 eV at 300 K. The two states' parabolas cross 0.97 eV up, which is the classical barrier to capture without light. Any error in HSE06's gap passes into these energies. Stiff modes rule the phonons' mean energy, so the Huang–Rhys factor is a lower bound. In our tests in GaN, this method's emission peaks were 0.15 to 0.9 eV too low.", "At a charge of −3 at least one starting structure didn't settle, or rearranged the whole cell, and is left out.", "The energy at a charge of +1 turns on whether one of its orbitals shifts with a band edge from r²SCAN to HSE06, so neither that nor its levels are settled. Whether a charge more positive than 0 is stable isn't known, since that turns on an energy that this method can't give.", "These numbers aren't settled, and are only for information. With the Fermi level at the valence-band top, the formation energy came out at 2.27 eV at a charge of +3, 1.65 eV at +2 and 1.21 eV at +1. Counted from the valence-band top, the runs put the level (+1/0) at 0.49 eV.", "With the Fermi level less than 0.55 eV below the conduction-band bottom its energy is below zero, so it would form until it had pushed the Fermi level back. No growth is in equilibrium with so unstable a crystal. Its own atoms' chemical potentials are on average 0.05 eV higher than those that are used, and one element's may be many times that, which would shift the formation energies, but not the levels. The supercell's shape and volume were held, and the strain around this Se reaches its images, so the formation energies may be too high or too low.", "Only the nearest neighbours are listed, so longer bonds may be left out. HSE06 often makes so wide a gap too narrow, by a few tenths of an eV or, in the widest, by over 2 eV, so levels may lie further from one edge or both than is given, and one just inside the true gap may be missed. The edges' error also passes into the formation energies of charged states, and of those with a shallow or localised carrier."]}, "run_times": {"this_property": ["Our DFT code, r²SCAN single point (8 atoms, 75 k-points): 8 s on 4 vCPUs (Intel Xeon Platinum 8488C).", "Our DFT code, HSE06 single point with band energies (8 atoms, 75 k-points, bands at 5 k-points): 72 s on 16 vCPUs (Intel Xeon).", "Our DFT code, r²SCAN single point with band energies (8 atoms, 5×5×5 k-mesh, bands at 4 k-points): 7 s on 4 vCPUs (Intel Xeon).", "Our DFT code, r²SCAN DFPT Γ-point phonons, permittivity and Born charges with their ground state (8 atoms, 5×5×5 k-mesh, further k-points of its own for the field's response): 32 s on 16 vCPUs (AMD EPYC).", "pydefect, finite-size charge corrections, 34 runs: 2 to 3 s each on 4 vCPUs (AMD EPYC), summing to 85 s.", "Its runs, timed or not, include those on the perfect crystal, and any on an element, but not those behind its hull of competing phases."]}}